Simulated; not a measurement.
{"formula": "NdCo2B2", "space_group": "I4/mmm", "property": "optical response and colour of a metal", "method": {"name": "r²SCAN", "program": "our DFT code", "known_error": "In our tests on 21 metals, its reflectance near 633 nm missed the measured one by 4 percentage points in the median, but by 19 to 28 in copper, TiN and AuAl₂, and in an earlier test by 38 in VN."}, "notes": ["The spectrum is that of independent particles, without local fields or spin–orbit coupling. The free electrons' damping isn't calculated, but taken as 0.1 eV. The transitions between bands are smeared by 0.1 eV, and their lifetimes, which would smooth peaks and dips, are left out.", "A reflectance is a flat surface's at normal incidence, and the colour is that of its mirror reflection in daylight. They and ε are means over polarisations. The film is free-standing and has that mean ε, and the sunlight is AM1.5G. The sphere is far smaller than the wavelength, and a value for a range is a mean over photon energy. The dip is the lowest clear local minimum from 390 to 750 nm, and its place is only rough.", "The 4f electrons of Nd are held in the core, so every transition from or to them is missing.", "The lowest plasmon is taken as the first energy at which ε₁ rises through zero with an ε₂ under 2, or under 5 if that zero is sharp. The strongest peak of energy loss can lie far higher. Over 8 eV ε₁ often grazes zero, so the plasmon can be many eV wide, and another zero could have counted. Its energy hasn't been tested against measurement.", "The remaining notes are on the crystal's structure and ground state.", "Nd is calculated as trivalent, with its 4f electrons held in the core, so their moment and levels are left out. Its PAW file is pslibrary's, regenerated with an added f projector that was set by agreement with VASP."], "caution": "The crystal's structure or ground state is in some doubt; see the notes after the results.", "structure": {"cell": {"a": 3.564, "c": 9.954}, "sites": [["Nd", "2a", 0, 0, 0], ["Co", "4d", 0, 0.5, 0.25], ["B", "4e", 0, 0, 0.3352]], "relaxed_in": "r²SCAN", "starting_structure": "a calculated one from the Materials Project"}, "values": {"unscreened_plasma_energy_of_free_electrons_eV": 4.1, "least_unscreened_plasma_energy_over_polarisations_eV": 3.78, "polarisation_of_plasmon_and_onset": "along c", "lowest_plasmon_eV": 14.15, "interband_onset_eV": null, "reflectance_percent": {"450 nm": 41, "550 nm": 50, "633 nm": 53, "650 nm": 53}, "permittivity_at_633_nm": {"ε1": 2.3, "ε2": 18}, "dip_in_reflectance": {"wavelength_nm": 400, "reflectance_percent": 34}, "interband_ε2": {"0.5 eV": 18, "0.75 eV": 19, "1 eV": 28, "1.25 eV": 23, "1.5 eV": 20, "2 eV": 17, "3 eV": 8.5, "5 eV": 7.2}, "colour_CIELAB": {"L*": 76, "a*": 0, "b*": 9, "C*": 9}, "sunlight_absorbed_by_an_opaque_piece_percent": 47, "daylight_through_a_10_nm_film_percent": 29, "width_of_hyperbolic_range_eV": 0.0, "absorption_of_a_small_sphere_in_water_um2_per_um3": {"400 to 700 nm": 20, "700 to 1350 nm": 5.6}, "mean_interband_ε2_from_800_to_2500_nm": 22}, "ground_state": {"method": "r²SCAN", "program": "our DFT code", "energy_above_hull_meV_per_atom": 0, "magnetic_order_without_4f_moments": "none"}, "notes_on_the_results": {"notes": ["The free electrons' plasma energy is 4.10 eV (3.8 across c and 4.7 along c). The plasmon is given for light polarised along c, where the crystal conducts best. That polarisation's ε₁ first rises through zero at 0.82 eV, but with an ε₂ of 27 that is too damped to count as a plasmon. The lowest zero that is sharp, or has little loss, is the plasmon at 14.15 eV.", "Up to 8 eV, the mean ε₂ of the transitions between bands has a local peak of 28 at 1.0 eV. For light polarised along c, the ε₂ of the transitions between bands is already over 1 at 0.3 eV, the lowest energy that is looked at, so no onset is given. A clear window, in which it stays under 1 just above the plasmon, is looked for only where the plasmon lies under 5 eV.", "At 633 nm, by axis, ε is 5.9 + 22i across c and −4.8 + 8.5i along c. Depending on the polarisation, it reflects 52% across c and 55% along c, a contrast of 3 points.", "The absorption of a small sphere of it in water has no strong, clear peak between 0.5 and 5 eV, but rises to 64 μm² per μm³ by 5 eV. The sphere's plasmon needs ε₁ near −3.5 and a small ε₂.", "From 0.95 eV to 2.26 eV, ε₁ is negative for one polarisation and positive for another, and that is the widest of several such stretches. But to count as hyperbolic it has to be larger in size than ε₂ in both, and no such range is 0.05 eV wide. Within that stretch it comes nearest at 1.76 eV, where ε is 7.4 + 20i across c and −8.2 + 11i along c.", "The remaining notes are on the crystal's structure and ground state.", "Learned potentials relaxed some other structures of this formula and put them higher, and DFT didn't calculate them, so one may still be lower."]}, "run_times": {"this_property": ["Our DFT code, r²SCAN single point with independent-particle optics (5 atoms, 864 k-points, 36 empty bands): 2.2 min on 4 vCPUs (AMD EPYC)."]}}